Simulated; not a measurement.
{"formula": "SrCa7Mn6Al2O20", "space_group": "P1", "property": "relaxed structure and formation energy", "method": {"name": "r²SCAN+U (U = 1.7 eV on Mn)", "program": "dft", "known_error": "On oxides and halides with a U in our tests, it missed measured formation enthalpies by 0.03 eV per atom and volumes by 1% on average. Its competing phases and elements may have used any of our builds. Put on one zero, their energies agreed within 0.13 meV per atom in nine of ten, but about one magnetic run in fifty ended in another state."}, "notes": ["The hull is built from a list of measured and predicted phases of these elements, in the same method. Most of those were relaxed by a learned potential and then loosely by DFT, which in a few left the potential's cell as it was.", "The energies of the metals with a U, and of O₂, F₂ and Cl₂, each have a shift that is fitted to measured formation enthalpies.", "A label such as Ca1 counts that element's sites, in the structure's order.", "In our tests on oxides, the gap in r²SCAN with a U missed measured ones by 0.5 eV on average, and was about as often too wide as too narrow.", "r²SCAN+U can choose the wrong magnetic order, or give one to a crystal that really has none."], "caution": "Some of these results are doubtful; see the notes after them.", "values": {"formation_energy_eV_per_atom": -2.758, "energy_above_hull_meV_per_atom": 77, "band_gap_eV": 0.65, "gap_is_direct": false, "least_direct_gap_eV": 0.88, "density_g_per_cm3": 4.08, "volume_Å3_per_atom": 12.11, "magnetic_order": "ferrimagnetic", "kind_of_order_is_decided_in_this_method": true, "net_moment_μB_per_formula_unit": 8.0, "dimensions_of_bonding": 3, "is_polar": true, "nearest_neighbours_Å": {"Al–O": 1.73, "Mn–O": 1.85, "Ca–O": 2.26, "Sr–O": 2.62}, "neighbours": {"Sr": "12 O at 2.62 to 3.22 Å, 2 Mn at 3.18 and 3.19 Å and 2 Al at 3.23 and 3.25 Å [distorted SrO₁₂ cuboctahedron]", "Ca1": "10 O at 2.36 to 3.13 Å", "Ca2": "9 O (5 at 2.35 to 2.47 and 4 at 2.79 to 3.01 Å) [1 more O at 3.45 Å]", "Ca3": "9 O (7 at 2.34 to 2.66 and 2 at 3.02 to 3.10 Å), 2 Al at 3.06 and 3.07 Å and 2 Mn at 3.09 and 3.10 Å [1 more O at 3.57 Å]", "Ca4": "8 O at 2.32 to 2.64 Å", "Ca5": "7 O at 2.26 to 2.57 Å [1 more O at 2.95 Å]", "Ca6": "9 O (5 at 2.32 to 2.42 and 4 at 2.96 to 3.06 Å) [1 more O at 3.30 Å]", "Ca7": "10 O at 2.35 to 3.13 Å and 2 Mn at 3.04 and 3.05 Å [2 more O at 3.47 Å]", "Mn1 and Mn4": "6 O (4 at 1.89 to 1.94 and 2 at 2.21 to 2.44 Å) [MnO₆ octahedron, uneven bonds, angles 77 to 105°]", "Mn2 and Mn6": "5 O at 1.85 to 1.96 Å [MnO₅ square pyramid]", "Mn3 and Mn5": "5 O at 1.91 to 2.03 Å", "Al1 and Al2": "4 O at 1.73 to 1.74 Å [AlO₄ tetrahedron, angles 102 to 125°]", "O1": "2 Mn at 1.95 and 1.96 Å (165° apart), 3 Ca (1 at 2.35, 1 at 2.44 and 1 at 2.59 Å) and 1 Sr at 2.62 Å", "O2, O3 and O17": "2 Mn at 1.94 to 2.03 Å (163 to 167° apart), 3 Ca at 2.42 to 2.97 Å and 1 Sr at 2.65 to 2.73 Å", "O4 and O13": "1 Al at 1.73 to 1.74 Å, 3 Ca (2 at 2.37 to 2.43 and 1 at 3.01 to 3.06 Å), 1 Mn at 2.44 Å and 1 Sr at 3.22 Å", "O5 and O14": "1 Al at 1.73 Å, 1 Mn at 2.21 Å and 3 Ca (1 at 2.26 and 2 at 2.54 to 2.73 Å)", "O6, O18 and O19": "2 Mn at 1.90 to 1.94 Å (163 to 167° apart), 3 Ca (2 at 2.36 to 2.64 and 1 at 2.98 to 3.09 Å) and 1 Sr at 2.70 to 2.98 Å", "O7 and O12": "2 Mn at 1.85 to 1.93 Å (161° apart) and 4 Ca (2 at 2.35 to 2.40 and 2 at 2.79 to 2.86 Å)", "O8 and O16": "1 Al at 1.74 Å, 1 Mn at 2.02 to 2.03 Å (Al–O–Mn 145 to 146°), 2 Ca at 2.32 to 2.36 Å and 1 Sr at 3.13 to 3.17 Å", "O9 and O15": "2 Mn at 1.91 to 1.94 Å (168 to 171° apart) and 4 Ca (3 at 2.48 to 2.57 and 1 at 3.02 to 3.10 Å)", "O10": "2 Mn at 1.89 Å (156° apart) and 3 Ca (1 at 2.40, 1 at 2.48 and 1 at 2.64 Å)", "O11": "2 Mn at 1.92 Å (134° apart) and 2 Ca at 2.26 and 2.32 Å", "O20": "2 Al at 1.73 Å (152° apart), 2 Ca at 2.35 and 3.13 Å and 1 Sr at 2.73 Å"}, "shortest_distances_of_other_pairs_Å": {"Al–Al": 3.36, "Ca–Ca": 3.38, "Mn–Mn": 3.54, "Mn–Al": 3.6, "Sr–Ca": 3.62}, "lowest_mixture_of_other_formulas": [{"formula": "CaMn2O4", "space_group": "Pbcm", "share_of_atoms": 0.583, "formation_energy_eV_per_atom": -2.469}, {"formula": "CaO", "space_group": "Fm-3m", "share_of_atoms": 0.222, "formation_energy_eV_per_atom": -3.293, "structure_is_from": "the Materials Project"}, {"formula": "SrAl2O4", "space_group": "P2_1", "share_of_atoms": 0.194, "formation_energy_eV_per_atom": -3.408, "structure_is_from": "the Materials Project"}], "energy_above_that_mixture_meV_per_atom": 77}, "structure": {"cell": {"a": 7.543, "b": 7.628, "c": 7.578, "alpha": 90.18, "beta": 89.87, "gamma": 90.08}, "sites": [["Sr", "1a", 0.0006, -0.0043, -0.0044], ["Ca", "1a", -0.0006, 0.5312, 0.4675], ["Ca", "1a", 0.0001, 0.9868, 0.4767], ["Ca", "1a", 0.4981, 0.5098, 0.932], ["Ca", "1a", 0.4998, 0.9982, 0.4836], ["Ca", "1a", 0.5008, 0.526, 0.4659], ["Ca", "1a", 0.5015, 0.0193, 0.9687], ["Ca", "1a", 0.9991, 0.5222, 0.0219], ["Mn", "1a", 0.2543, 0.754, 0.7161], ["Mn", "1a", 0.2573, 0.755, 0.2243], ["Mn", "1a", 0.266, 0.2525, 0.2313], ["Mn", "1a", 0.7457, 0.7539, 0.7167], ["Mn", "1a", 0.7351, 0.2529, 0.2324], ["Mn", "1a", 0.7437, 0.755, 0.2251], ["Al", "1a", 0.2229, 0.2711, 0.7586], ["Al", "1a", 0.7775, 0.2724, 0.7595], ["O", "1a", 0.0002, 0.7703, 0.2552], ["O", "1a", 0.0002, 0.233, 0.2657], ["O", "1a", 0.2326, 0.7355, 0.9701], ["O", "1a", 0.2487, 0.0684, 0.6576], ["O", "1a", 0.2912, 0.4695, 0.6711], ["O", "1a", 0.2891, 0.0017, 0.2083], ["O", "1a", 0.2962, 0.7649, 0.4656], ["O", "1a", 0.3155, 0.2619, 0.9689], ["O", "1a", 0.2466, 0.5015, 0.242], ["O", "1a", 0.5001, 0.7844, 0.7571], ["O", "1a", 0.5004, 0.261, 0.3308], ["O", "1a", 0.7046, 0.7675, 0.4659], ["O", "1a", 0.7497, 0.0686, 0.6611], ["O", "1a", 0.712, 0.4699, 0.6685], ["O", "1a", 0.759, 0.5018, 0.2469], ["O", "1a", 0.6847, 0.2674, 0.9704], ["O", "1a", 0.7663, 0.7334, 0.9709], ["O", "1a", 0.7102, 0.0018, 0.2042], ["O", "1a", 1, 0.7526, 0.6866], ["O", "1a", 1.0004, 0.2998, 0.807]], "relaxed_in": "r²SCAN+U (U = 1.7 eV on Mn)", "before_relaxation": {"source": "a calculated one from the Materials Project", "space_group": "P1", "cell": {"a": 7.648, "b": 7.751, "c": 7.761, "alpha": 90.3, "beta": 90.24, "gamma": 90.02}, "sites": [["Sr", "1a", 0, 0, 0], ["Ca", "1a", 0.0023, 0.5154, 0.4888], ["Ca", "1a", 0.0075, 0.9945, 0.4832], ["Ca", "1a", 0.4981, 0.5105, 0.9417], ["Ca", "1a", 0.4979, 0.9962, 0.4747], ["Ca", "1a", 0.5021, 0.5229, 0.4659], ["Ca", "1a", 0.5028, 0.0193, 0.9354], ["Ca", "1a", 0.9845, 0.519, 0.0359], ["Mn", "1a", 0.2468, 0.753, 0.7137], ["Mn", "1a", 0.2557, 0.7554, 0.2166], ["Mn", "1a", 0.2858, 0.2613, 0.2173], ["Mn", "1a", 0.7387, 0.7566, 0.7198], ["Mn", "1a", 0.7517, 0.2601, 0.2376], ["Mn", "1a", 0.7562, 0.7611, 0.2361], ["Al", "1a", 0.2257, 0.2621, 0.7351], ["Al", "1a", 0.7758, 0.2643, 0.7508], ["O", "1a", 0.0079, 0.7456, 0.2654], ["O", "1a", 0.0257, 0.2781, 0.2616], ["O", "1a", 0.2021, 0.7364, 0.9658], ["O", "1a", 0.2759, 0.0523, 0.664], ["O", "1a", 0.2781, 0.4644, 0.6504], ["O", "1a", 0.2959, 0.0031, 0.194], ["O", "1a", 0.2965, 0.7637, 0.4578], ["O", "1a", 0.3085, 0.2639, 0.9488], ["O", "1a", 0.3171, 0.5145, 0.2063], ["O", "1a", 0.4904, 0.7619, 0.7742], ["O", "1a", 0.5154, 0.2529, 0.3301], ["O", "1a", 0.6887, 0.7637, 0.4689], ["O", "1a", 0.6976, 0.0587, 0.693], ["O", "1a", 0.7033, 0.4675, 0.6845], ["O", "1a", 0.7486, 0.51, 0.2441], ["O", "1a", 0.7512, 0.2674, 0.9765], ["O", "1a", 0.7648, 0.7542, 0.982], ["O", "1a", 0.7702, 0.0118, 0.245], ["O", "1a", 0.9921, 0.7644, 0.674], ["O", "1a", 0.9985, 0.2588, 0.6961]]}}, "notes_on_the_results": {"notes": ["DFT reaches this structure both by itself and after a learned potential has taken the relaxation's first steps. No distortion of lower symmetry was looked for, except any that an order of spins or orbitals brings, so the crystal may be unstable against one.", "The crystal's relaxation moved far from the starting structure.", "The crystal's structure is within 0.1 Å of space group Pm.", "Through its 12 O, Sr shares faces with 6 Ca, 6 Mn and 2 Al, and corners with 12 Ca. Through its 7 to 10 O, each Ca shares faces with 0 to 2 Sr, 2 to 4 Ca and 0 to 4 Mn, edges with 0 to 3 Ca, 2 to 6 Mn and 0 to 2 Al, and corners with 0 to 4 Sr, 4 to 10 Ca and 0 to 2 Al. Through their 6 O, Mn1 and Mn4 each share faces with 1 Sr and 5 Ca, edges with 2 Ca, and corners with 4 Mn (Mn–O–Mn 156 to 167°) and 2 Al. Through their 5 O, Mn2 and Mn6 each share faces with 1 Sr and 3 Ca, edges with 4 Ca, and corners with 5 Mn (Mn–O–Mn 161 to 171°). Through their 5 O, Mn3 and Mn5 each share faces with 1 Sr and 1 Ca, edges with 6 Ca, and corners with 4 Mn (Mn–O–Mn 134 to 171°) and 1 Al. Through its 4 O, each Al shares a face with 1 Sr, edges with 4 Ca, and corners with 3 Ca, 3 Mn and 1 Al (Al–O–Al 152°).", "The formation energy is relative to fcc Sr (ferromagnetic in r²SCAN, unlike the real metal; the moments lower that metal by about 8 meV per Sr atom), fcc Ca, Mn's fitted energy, fcc Al and O₂'s fitted energy.", "No other structure of this formula was found to lie lower.", "Occupations of the d shells' natural orbitals, out of 1 for each spin, with U = 1.7 eV on Mn: Mn1, majority 1.00, 0.99 × 2, 0.98, 0.43 and minority 0.25, 0.14, 0.11, 0.09, 0.08; Mn2, majority 0.99 × 3, 0.92, 0.42 and minority 0.26, 0.21, 0.12, 0.11, 0.10; Mn3, majority 1.00, 0.99 × 2, 0.98, 0.46 and minority 0.24, 0.14, 0.11, 0.09 × 2; Mn4, majority 1.00, 0.99 × 2, 0.98, 0.42 and minority 0.25, 0.14, 0.11, 0.09, 0.08. Other sites are left out.", "The electrons with a U may settle in several states, and this is the lowest that a search found in this cell.", "The band gap is indirect, from the zone-boundary point k = (0.5, −0.5, 0.5) to Γ. Both edges of the gap belong to the majority spin. The least direct gap within one spin lies at Γ. Here k is in the reciprocal axes of the conventional cell."]}, "run_times": {"relaxation_and_ground_state": ["The learned potential PET-OMat, first guess at the structure, which DFT may not use (36 atoms): 24 s on 4 vCPUs (AMD EPYC).", "r²SCAN+U single point, 55 runs (spin-polarised): from 12 s (36 atoms, 16 k-points, light settings) to 3.4 min (36 atoms, 96 k-points) on 16 vCPUs, summing to 59 min.", "r²SCAN+U search for the lowest filling of the orbitals, 3 runs (36 atoms, 8 k-points, spin-polarised, light settings): 94 s to 6.5 min each on 4 vCPUs (Intel Xeon), summing to 11 min.", "r²SCAN+U relaxation, 12 runs (spin-polarised): from 68 s (72 atoms, 12 k-points, 8 steps) to 7.1 min (36 atoms, 200 k-points, 5 steps) on 16 vCPUs, summing to 36 min.", "r²SCAN+U single point with band energies, 2 runs (36 atoms, 96 k-points, spin-polarised): 2.4 min (bands at 14 k-points) and 3.1 min (bands at 175 k-points) on 16 vCPUs.", "Together these used 27 vCPU-hours."]}}